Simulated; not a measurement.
{"formula": "CrFe", "space_group": "P4/nmm", "property": "orbital make-up of the electronic states", "method": {"name": "r²SCAN, with Löwdin's projections of the states", "program": "our DFT code", "known_error": "In our tests on 61 crystals, our DFT code and VASP agreed within 0.05 eV on a centre and 1 point on a share nine times in ten, but another choice of orbitals often changes a share by 10 to 60% of itself, and typically moves a centre by 0.1 eV, or by 0.3 for an early metal's d and 0.7 for a metal's p."}, "notes": ["Our DFT code projects the states on free atoms' orbitals, made orthogonal by Löwdin's method, and our own script averages over energy, so counts and shares are approximate.", "A shell's centre is the mean energy of the middle 80% of its filled states, over all its element's atoms, and its marks are the means around their 10% and 90% points. Its count includes its share of the bonds, so a formally empty shell has one too.", "Energies are from the Fermi level, and states are counted down to −12 eV, or −17 for Cr 3d. A shell may have gaps between its marks, so its centre is a mean and needn't be a level. Weight in a distant band can pull a mark far out, and the centre too.", "Densities of states are of both spins, and are converged to about 5%, except beside narrow peaks and in dips. Those at the Fermi level are averaged over about 0.1 eV, so beside a steep edge they take in its tail.", "The rest of the states lies in shells that aren't named, such as most elements' outer s, or in no orbital, as between the atoms. Most metals' empty p shells aren't projected on, so their neighbours' counts and shares take in part of that weight.", "The remaining notes are on the crystal's structure and ground state.", "r²SCAN puts the magnetic metals Cr, Fe and Co too low in energy beside many of their compounds, so one that has been made can seem unstable, most of all where that element is among its competing phases.", "r²SCAN can give a metal moments that are too large, or that the real one lacks, and can choose the wrong order."], "structure": {"origin_choice": 2, "cell": {"a": 2.922, "c": 5.789}, "sites": [["Cr", "2c", 0.25, 0.25, 0.1263], ["Fe", "2c", 0.25, 0.25, 0.6164]], "relaxed_in": "r²SCAN", "starting_structure": "a calculated one from the Alexandria database"}, "values": {"filled_shells": {"Cr 3d": {"electrons_per_atom": 5.1, "centre_eV": -2.75, "lower_mark_eV": -4.4, "upper_mark_eV": -1.2}, "Fe 3d": {"electrons_per_atom": 6.7, "centre_eV": -2.99, "lower_mark_eV": -4.8, "upper_mark_eV": -1.0}}, "states_at_the_fermi_level_per_eV_per_atom": 0.79, "mean_states_per_eV_per_atom_in_ranges_from_the_fermi_level": {"−1.5 to 0 eV": 0.69, "−0.3 to 0 eV": 0.82, "0 to 0.3 eV": 0.65, "0 to 1.5 eV": 1.3}, "shares_at_the_fermi_level_percent": {"Fe 3d": 59, "Cr 3d": 33, "the rest": 9}, "states_at_the_fermi_level_per_eV_per_atom_of_its_element": {"Cr 3d": 0.52, "Fe 3d": 0.93}}, "ground_state": {"method": "r²SCAN", "program": "our DFT code", "energy_above_hull_meV_per_atom": 152, "magnetic_order": "antiferromagnetic"}, "notes_on_the_results": {"notes": ["Within 1.5 eV of the Fermi level the density of states, per eV and atom and averaged over about 0.1 eV, is highest (1.82) at the upper end of that range. Within 1.5 eV of the Fermi level it is lowest (0.36) at −0.50 eV.", "The remaining notes are on the crystal's structure and ground state.", "The crystal's relaxation began in space group P2_1/m with 4 atoms in the primitive cell, and ended within 0.03 Å of the higher symmetry of space group P4/nmm."]}, "run_times": {"this_property": ["Our DFT code, r²SCAN single point with density of states (8 atoms, 432 k-points, 2,904-point k-mesh for the density of states, spin-polarised): 59 s on 16 vCPUs (Intel Xeon)."]}}